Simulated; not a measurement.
{"formula": "RuI2Cl2", "space_group": "Cmmm", "property": "band gap", "method": {"name": "HSE06, without phonons or spin–orbit coupling", "program": "dft", "known_error": "In our tests HSE06 left no gap in two magnets that are measured to have one of about 1 eV or more."}, "notes": ["The calculation keeps the crystal's symmetry, so it could miss a gap that needs orbitals or charges to order, or atoms to pair.", "Spin–orbit coupling, which is left out, can open a gap in a partly filled 4d or 5d shell.", "An atomic sphere holds only a third to three quarters of a 4d or 5d ion's spin.", "The remaining notes are on the crystal's structure and ground state.", "Without a U, r²SCAN+rVV10 can turn an insulating oxide or halide with moments into a metal.", "The magnetic orders were compared without spin–orbit coupling, which is strong on Ru, and can change which is lowest.", "r²SCAN+rVV10 can give a metal moments that are too large, or that the real one lacks, and can choose the wrong order."], "caution": "The crystal's structure or ground state is in some doubt; see the notes after the results.", "structure": {"cell": {"a": 9.412, "b": 9.305, "c": 3.209}, "sites": [["Ru", "2a", 0, 0, 0], ["I", "4g", 0.2846, 0, 0], ["Cl", "4j", 0, 0.1857, 0.5]], "relaxed_in": "r²SCAN+rVV10", "starting_structure": "a calculated one, made by putting other elements into a structure from the Materials Project or the Crystallography Open Database and relaxing it with the learned potential PET-OMat"}, "values": {"band_gap_eV": 0.0, "sizes_of_the_largest_moments_within_atomic_spheres_μB": {"Ru": 0.54}}, "ground_state": {"method": "r²SCAN+rVV10", "program": "dft", "energy_above_hull_meV_per_atom": 17, "band_gap_eV": 0.0, "band_gap_with_spin_orbit_eV": 0.0, "magnetic_order": "ferromagnetic", "kind_of_order_is_decided_in_this_method": false}, "notes_on_the_results": {"notes": ["Neither spin has a gap at the Fermi level in HSE06.", "The remaining notes are on the crystal's structure and ground state.", "The magnetic order is undecided, since an order that lay near or below parallel spins in rougher runs has no final run on this structure.", "A distortion to a lower symmetry shifts atoms by up to 0.09 Å, which is averaged out in the structure that is given."]}, "run_times": {"this_property": ["HSE06 single point with band energies, 2 runs (10 atoms, 54 k-points, bands at 11 k-points, spin-polarised): 66 s to 1.9 min each on 16 vCPUs (Intel Xeon).", "PBEsol+U single point, 6 runs (10 atoms, 3×3×3 k-mesh, spin-polarised): 8 to 20 s each on 4 vCPUs (Intel Xeon), summing to 89 s.", "PBEsol+U search for the lowest filling of the orbitals (10 atoms, 3×3×3 k-mesh, spin-polarised, light settings): 5.2 min on 4 vCPUs (Intel Xeon).", "Together these used 74 vCPU-minutes."]}}